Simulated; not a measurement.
{"formula": "BiIr2O6", "space_group": "P-31m", "property": "relaxed structure and formation energy", "method": {"name": "r²SCAN", "program": "The DFT code, and the DFT code for spin–orbit coupling, in r²SCAN's locally collinear form", "known_error": "On oxides and halides in our tests, it missed measured formation enthalpies by 0.07 eV per atom and volumes by 1% on average. Its competing phases and elements may have used any of our builds. Put on one zero, their energies agreed within 0.13 meV per atom in nine of ten, but about one magnetic run in fifty ended in another state."}, "notes": ["A learned potential took the relaxation's first steps, and DFT finished it. No distortion of lower symmetry was looked for, except any that an order of spins or orbitals brings, so the crystal may be unstable against one.", "The values with spin–orbit coupling rest on a further run, with no atom moved and the spins started along c. All the others leave it out. In our tests on four compounds of Pb, formation energies lay 0.12 eV per atom below measured enthalpies on average without the coupling, and 0.03 below with it.", "The hull is built from a list of measured and predicted phases of these elements, in the same method. Most of those were relaxed by a learned potential and then loosely by DFT, which in a few left the potential's cell as it was.", "In our tests the cohesive energies of 22 transition metals missed by 0.4 eV per atom on average, and a compound carries its elements' errors in proportion.", "Without spin–orbit coupling, which lowers free atoms of Tl, Pb, Bi and Po, the cohesive energy is too high.", "The formation energy is relative to rhombohedral Bi, fcc Ir and O₂ molecules.", "Our list of phases has no other structure of this formula, so none was compared.", "Its gap is called direct or indirect in the zone of the magnetic cell, which is twice as large as the crystal's primitive cell and folds its bands.", "With spin–orbit coupling a gap in r²SCAN is usually too narrow, so it needn't be nearer the real one than the gap without.", "The magnetic orders were compared without spin–orbit coupling, which is strong on Ir, and can change which is lowest.", "r²SCAN can choose the wrong magnetic order, or give one to a crystal that really has none."], "caution": "Some of these results are doubtful; see the notes after them.", "values": {"formation_energy_eV_per_atom": -0.945, "energy_above_hull_meV_per_atom": 66, "cohesive_energy_eV_per_atom": 4.68, "band_gap_eV": 0.29, "gap_is_direct": false, "least_direct_gap_eV": 0.34, "density_g_per_cm3": 9.91, "volume_Å3_per_atom": 12.84, "magnetic_order": "antiferromagnetic", "kind_of_order_is_decided_in_this_method": true, "net_moment_μB_per_formula_unit": 0.0, "formation_energy_with_spin_orbit_eV_per_atom": -0.923, "band_gap_with_spin_orbit_eV": 0.0, "dimensions_of_bonding": 3, "is_polar": false, "nearest_neighbours_Å": {"Ir–O": 1.98, "Bi–O": 2.36}, "neighbours": {"Bi": "6 O at 2.36 Å [BiO₆ octahedron]", "Ir": "6 O at 1.98 Å [IrO₆ octahedron, angles 80 to 94°]", "O": "2 Ir at 1.98 Å (100° apart) and 1 Bi at 2.36 Å"}, "shortest_distances_of_other_pairs_Å": {"Ir–Ir": 3.04, "Bi–Ir": 3.88}, "lowest_mixture_of_other_formulas": [{"formula": "Bi3Ir3O11", "space_group": "Pn-3", "share_of_atoms": 0.63, "formation_energy_eV_per_atom": -1.102, "structure_is_from": "the Materials Project"}, {"formula": "IrO2", "space_group": "P4_2/mnm", "share_of_atoms": 0.333, "formation_energy_eV_per_atom": -0.949, "structure_is_from": "the Materials Project"}, {"formula": "O2", "space_group": "C2/m", "share_of_atoms": 0.037, "formation_energy_eV_per_atom": -0.028, "structure_is_from": "the Materials Project"}], "energy_above_that_mixture_meV_per_atom": 66}, "structure": {"cell": {"a": 5.269, "c": 4.805}, "sites": [["Bi", "1a", 0, 0, 0], ["Ir", "2d", "1/3", "2/3", 0.5], ["O", "6k", 0.3668, 0, 0.2805]], "relaxed_in": "r²SCAN", "before_relaxation": {"source": "a calculated one from the Alexandria database", "space_group": "P-31m", "cell": {"a": 5.338, "c": 4.83}, "sites": [["Bi", "1a", 0, 0, 0], ["Ir", "2d", "1/3", "2/3", 0.5], ["O", "6k", 0.3676, 0, 0.2797]]}}, "notes_on_the_results": {"notes": ["Through its 6 O, Bi shares corners with 12 Ir. Through its 6 O, Ir shares edges with 3 Ir, and corners with 6 Bi.", "With spin–orbit coupling any gap is at most 0.04 eV.", "Without a U, the gap in r²SCAN of a compound with moments on an open d shell can be several times too narrow.", "The two runs' gaps are none with the coupling and 0.30 eV without it, where one under 0.05 eV counts as none. The run with the coupling was started afresh, and also from larger moments. The starts ended within 0.1 meV per atom of each other, and the first is given.", "With spin–orbit coupling, Ir's spin density can point many ways within each atom, and r²SCAN has no unique form for that. The run with it takes the locally collinear form, which follows the spin's direction at each point. The gap and Ir's spin can depend strongly on that choice, and on the code. The projected form, which is the DFT code's default and takes only the spin along one axis, tends to give narrower gaps, and the multicollinear form wider ones. None is known to be the most accurate. We haven't tested this form's energies or densities of states against another code."]}, "run_times": {"relaxation_and_ground_state": ["The learned potential PET-MAD, first guess at the structure, which DFT may not use (9 atoms): 10 s on 4 vCPUs (Intel Xeon).", "r²SCAN single point, 8 runs: from 7 s (9 atoms, 7×7×7 k-mesh, light settings) to 16 s (18 atoms, 150 k-points, spin-polarised, light settings) on 4 vCPUs (AMD EPYC), summing to 87 s.", "r²SCAN single point, 7 runs (spin-polarised): from 6 s (9 atoms, 1,100 k-points) to 14 s (9 atoms, 1,200 k-points) on 16 vCPUs (AMD EPYC), summing to 76 s.", "r²SCAN relaxation, 2 runs (spin-polarised): 9 s (9 atoms, 392 k-points, 6 steps) and 17 s (18 atoms, 600 k-points, 5 steps) on 16 vCPUs (AMD EPYC).", "r²SCAN single point (9 atoms, 7×7×7 k-mesh, spin-polarised, light settings): 64 s on 4 vCPUs (AMD EPYC).", "r²SCAN single point with band energies, 4 runs (18 atoms, 600 k-points, spin-polarised): from 14 s (bands at 42 k-points) to 19 s (bands at 73 k-points) on 16 vCPUs, summing to 67 s.", "r²SCAN single point with band energies (18 atoms, 75 k-points, bands at 12 k-points, spin-polarised): 52 s on 4 vCPUs (Intel Xeon).", "r²SCAN+SOC single point with band energies, 2 runs (18 atoms, 75 k-points, bands at 12 k-points, with a search for the band edges over many further k-points): 3.7 to 5.2 min each on 4 vCPUs (Intel Xeon).", "Together these used 95 vCPU-minutes."]}}